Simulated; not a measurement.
{"formula": "V2AlC", "space_group": "P6_3/mmc", "property": "dilute substitutional solute", "of": {"solute": "Si"}, "method": {"name": "r²SCAN supercell, relaxed in a fixed cell and corrected for its strain", "program": "dft", "known_error": "In pure non-magnetic metals, plain r²SCAN missed 22 measured heats of solution by 0.13 eV on average and up to 0.5, 32 changes of volume by 0.6 Å³ and up to 3.8, with transition metals' the worst, and 18 bindings with a vacancy by 0.07 eV and up to 0.2, and all three heats at saturation were 0.3 to 0.7 eV too high; no compound was checked."}, "notes": ["One atom of Si took the place of one of Al or V or C in a supercell of 96 atoms that repeats every 10.0 Å, and the atoms were relaxed in the fixed cell. Each of three unlike sites was calculated.", "No site between the atoms was calculated. Each relaxation kept its starting symmetry, so a lower form with less would have been missed. Zero-point motion and the entropy of vibrations are left out."], "values": {"replaces": "Al", "heat_of_solution_from_its_element_eV": -0.62, "chemical_potential_of_the_replaced_atom_for_that_heat_from_its_element_eV": -0.67, "heat_of_solution_at_saturation_eV": 0.31, "change_of_volume_Å3_per_solute_atom": -3.3}, "structure": {"cell": {"a": 2.885, "c": 13.116}, "sites": [["V", "4f", "1/3", "2/3", 0.5856], ["Al", "2c", "1/3", "2/3", 0.25], ["C", "2a", 0, 0, 0]], "relaxed_in": "r²SCAN", "starting_structure": "a calculated one from the Materials Project"}, "ground_state": {"method": "r²SCAN", "program": "dft", "energy_above_hull_meV_per_atom": 0, "magnetic_order": "none"}, "notes_on_the_results": {"notes": ["Its heat of solution on Al is −0.62 eV, counted from Si (space group Fd-3m), so dissolving it gives off heat. That is for the growth of the host that favours the solute most, with a chemical potential, counted from the element at 0 K, of −0.67 eV for Al, in equilibrium with solid V₂C from the Materials Project. It would be 2.05 eV on V and 2.59 eV on C, in the growth that favours each. So those differences aren't site preferences. In a growth in which the host is poorest in Al, the Si prefers the site of Al to that of C by 3.31 eV. In a growth in which the host is poorest in V, the Si prefers the site of Al to that of V by 2.16 eV. In a growth in which the host is poorest in C, the Si prefers the site of Al to that of C by 2.90 eV. At saturation the heat on Al is 0.31 eV, with chemical potentials, counted from the elements at 0 K, of −0.42 eV for Si and −0.16 eV for Al, in equilibrium with solid VAl₃ from the Materials Project, solid V₁₂Al₃C₈ from the Materials Project and solid V₁₀Si₆C (structure by analogy). That heat depends on how stable solid V₁₀Si₆C really is, for which only a predicted structure was used. The higher that is, the less dissolves.", "Relaxing moves the nearest atoms: 6 V by 0.04 Å inwards on average; 6 Al by 0.02 Å outwards on average. By the cell's stress and the host's bulk modulus, each atom of Si would shrink the crystal by 3.3 Å³, or 28% of a mean atom's volume. No moment was put on the solute."]}, "run_times": {"this_property": ["Choice of a supercell: 2 s on 16 vCPUs (Intel Xeon).", "r²SCAN single point, 3 runs (8 atoms, 2,160 k-points): 7 to 13 s each on 4 vCPUs, summing to 32 s.", "r²SCAN single point, 6 runs (96 atoms): from 56 s (18 k-points, spin-polarised) to 3.3 min (180 k-points) on 16 vCPUs (AMD EPYC), summing to 12 min.", "r²SCAN relaxation in a fixed cell, 6 runs (96 atoms, 18 k-points): from 37 s to 80 s (both of those: 4 steps) on 16 vCPUs (AMD EPYC), summing to 6.0 min.", "Together these used 4.8 vCPU-hours.", "Its runs, timed or not, include those on the perfect crystal, but not any shared ones behind its elements' energies and its competing phases."]}}